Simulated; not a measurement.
{"formula": "GaP", "space_group": "F-43m", "property": "relaxed structure and ground state", "method": {"name": "PBE", "program": "VASP 6.6.1", "in_general": "The crystal is relaxed with density functional theory in VASP, a plane-wave PAW code, using PBE, a GGA functional, with spin. DFT starts from a learned potential's guess (PET-MAD or PET-OMat) where that lies near the starting structure, and from the starting structure too where the guess goes far. A few collinear magnetic orders are tried wherever a moment survives, and the relaxation keeps the starting symmetry unless such an order lowers it. All this is at 0 K, for perfectly ordered crystals, without zero-point energy, spin–orbit coupling, a Hubbard U or long-range dispersion forces. VASP gives the energies, forces and stresses, and our own optimiser moves the atoms and the cell, with the stress corrected for the finite cutoff."}, "values": {"volume_Å3_per_atom": 20.89, "density_g_per_cm3": 4.0, "formation_energy_eV_per_atom": -0.427, "band_gap_eV": 1.56, "least_direct_gap_eV": 1.56, "magnetic_order": "none"}, "structure": {"cell": {"a": 5.508}, "sites": [["Ga", "4a", 0, 0, 0], ["P", "4c", 0.25, 0.25, 0.25]], "relaxed_in": "PBE", "starting_structure": "a measured one from the Crystallography Open Database", "before_relaxation": {"space_group": "F-43m", "cell": {"a": 5.45}, "sites": [["Ga", "4a", 0, 0, 0], ["P", "4c", 0.25, 0.25, 0.25]]}}, "measured": ["Measured at an unlisted temperature: a = 5.450 Å (Wyckoff, Crystal Structures, volume 1, 1963; COD 9008846). The relaxed volume is 3.2% larger."], "notes_on_the_results": {"notes": ["Relaxed GaP: space group F-43m, 2 atoms in the primitive cell, 20.89 Å³ per atom, 4.00 g/cm³", "Neighbours: Ga has 4 P at 2.39 Å [GaP₄ tetrahedron]. P has 4 Ga at 2.39 Å. The shortest Ga–Ga distance is 3.90 Å.", "Formation energy: −0.427 eV per atom, from α-Ga (space group Cmce) and black P (space group Cmce; measured enthalpies start from red P or else from white P, which lies higher).", "Magnetism: no moments survive from a start with parallel spins.", "Band gap (PBE): 1.56 eV, direct, at Γ."]}, "run_times": {"this_calculation": ["VASP, PBE single point, 2 runs (2 atoms): 7 s (8×8×8 k-mesh) and 9 s (5×5×5 k-mesh, spin-polarised, light settings) on 16 vCPUs.", "The learned potential PET-OMat, finite-difference Hessian to precondition DFT's relaxation (2 atoms): 13 s on 4 vCPUs (AMD EPYC).", "VASP, PBE relaxation (2 atoms, 5×5×5 k-mesh, 2 steps): 8 s on 16 vCPUs (AMD EPYC).", "VASP, PBE single point with band energies (2 atoms, 6×6×6 k-mesh, bands at 93 k-points): 12 s on 16 vCPUs (AMD EPYC).", "Together these used 10 vCPU-minutes."]}}